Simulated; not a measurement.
{"formula": "YHfRh", "space_group": "Imma", "property": "optical response and colour of a metal", "method": {"name": "r²SCAN", "program": "dft", "known_error": "In our tests on 21 metals, its reflectance near 633 nm missed the measured one by 4 percentage points in the median, but by 19 to 28 in copper, TiN and AuAl₂, and in an earlier test by 38 in VN."}, "notes": ["The spectrum is that of independent particles, without local fields or spin–orbit coupling. The free electrons' damping isn't calculated, but taken as 0.1 eV. The transitions between bands are smeared by 0.1 eV, and their lifetimes, which would smooth peaks and dips, are left out.", "A reflectance is a flat surface's at normal incidence, and the colour is that of its mirror reflection in daylight. They and ε are means over polarisations. The film is free-standing and has that mean ε, and the sunlight is AM1.5G. The sphere is far smaller than the wavelength, and a value for a range is a mean over photon energy. The dip is the lowest clear local minimum from 390 to 750 nm, and its place is only rough.", "The lowest plasmon is taken as the first energy at which ε₁ rises through zero with an ε₂ under 2, or under 5 if that zero is sharp. The strongest peak of energy loss can lie far higher. Over 8 eV ε₁ often grazes zero, so the plasmon can be many eV wide, and another zero could have counted. Its energy hasn't been tested against measurement."], "caution": "The crystal's structure or ground state is in some doubt; see the notes after the results.", "structure": {"cell": {"a": 5.903, "b": 6.003, "c": 7.179}, "sites": [["Y", "4e", 0, 0.25, 0.6028], ["Hf", "4a", 0, 0, 0], ["Rh", "4c", 0.25, 0.25, 0.25]], "relaxed_in": "r²SCAN", "starting_structure": "a calculated one from the Alexandria database"}, "values": {"unscreened_plasma_energy_of_free_electrons_eV": 3.53, "least_unscreened_plasma_energy_over_polarisations_eV": 3.31, "polarisation_of_plasmon_and_onset": "along a", "lowest_plasmon_eV": 14.12, "interband_onset_eV": null, "reflectance_percent": {"450 nm": 50, "550 nm": 51, "633 nm": 54, "650 nm": 54}, "permittivity_at_633_nm": {"ε1": 1.0, "ε2": 22}, "dip_in_reflectance": {"wavelength_nm": 400, "reflectance_percent": 46}, "interband_ε2": {"0.5 eV": 55, "0.75 eV": 40, "1 eV": 32, "1.25 eV": 25, "1.5 eV": 21, "2 eV": 21, "3 eV": 14, "5 eV": 8.4}, "colour_CIELAB": {"L*": 77, "a*": 1, "b*": 2, "C*": 3}, "sunlight_absorbed_by_an_opaque_piece_percent": 44, "daylight_through_a_10_nm_film_percent": 24, "width_of_hyperbolic_range_eV": 0.0, "absorption_of_a_small_sphere_in_water_um2_per_um3": {"400 to 700 nm": 15, "700 to 1350 nm": 5.6}, "mean_interband_ε2_from_800_to_2500_nm": 33}, "ground_state": {"method": "r²SCAN", "program": "dft", "energy_above_hull_meV_per_atom": 84, "magnetic_order": "none"}, "notes_on_the_results": {"notes": ["The free electrons' plasma energy is 3.53 eV (3.7 along a, 3.3 along b and 3.6 along c). The plasmon is given for light polarised along a, where the crystal conducts best. That polarisation's ε₁ first rises through zero at 1.36 eV, but with an ε₂ of 22 that is too damped to count as a plasmon. The lowest zero that is sharp, or has little loss, is the plasmon at 14.12 eV.", "For light polarised along a, the ε₂ of the transitions between bands is already over 1 at 0.3 eV, the lowest energy that is looked at, so no onset is given. A clear window, in which it stays under 1 just above the plasmon, is looked for only where the plasmon lies under 5 eV.", "The absorption of a small sphere of it in water has no strong, clear peak between 0.5 and 5 eV, but rises to 64 μm² per μm³ by 5 eV. The sphere's plasmon needs ε₁ near −3.5 and a small ε₂.", "From 2.01 eV to 3.01 eV, ε₁ is negative for one polarisation and positive for another, and that is the widest of several such stretches. But to count as hyperbolic it has to be larger in size than ε₂ in both, and no such range is 0.05 eV wide. Within that stretch it comes nearest at 2.60 eV, where ε is −4.0 + 14i along a, 4.4 + 18i along b and 3.4 + 16i along c.", "The remaining notes are on the crystal's structure and ground state.", "The crystal lies 84 meV per atom above another structure of this formula, one built by analogy with a form of TbRhSb, in space group Pnma."]}, "run_times": {"this_property": ["r²SCAN single point with independent-particle optics (6 atoms, 500 k-points, 123 bands, k·p interpolation between the k-points): 2.6 min on 4 vCPUs (Intel Xeon)."]}}